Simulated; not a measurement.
{"formula": "Hf2AuGa2", "space_group": "P4/mbm", "property": "orbital make-up of the electronic states", "method": {"name": "r²SCAN, with Löwdin's projections of the states", "program": "our DFT code", "known_error": "In our tests on 61 crystals, our DFT code and VASP agreed within 0.05 eV on a centre and 1 point on a share nine times in ten, but another choice of orbitals often changes a share by 10 to 60% of itself, and typically moves a centre by 0.1 eV, or by 0.3 for an early metal's d and 0.7 for a metal's p."}, "notes": ["Our DFT code projects the states on free atoms' orbitals, made orthogonal by Löwdin's method, and our own script averages over energy, so counts and shares are approximate.", "A shell's centre is the mean energy of the middle 80% of its filled states, over all its element's atoms, and its marks are the means around their 10% and 90% points. Its count includes its share of the bonds, so a formally empty shell has one too.", "Energies are from the Fermi level, and states are counted down to −12 eV, or −17 for Hf 5d, Ga 4s and Ga 4p. A shell may have gaps between its marks, so its centre is a mean and needn't be a level. Weight in a distant band can pull a mark far out, and the centre too.", "Densities of states are of both spins, and are converged to about 5%, except beside narrow peaks and in dips. Those at the Fermi level are averaged over about 0.1 eV, so beside a steep edge they take in its tail.", "The rest of the states lies in shells that aren't named, such as most elements' outer s, or in no orbital, as between the atoms. Most metals' empty p shells aren't projected on, so their neighbours' counts and shares take in part of that weight.", "These states are calculated without spin–orbit coupling, which would split Au 5d and Hf 5d."], "structure": {"cell": {"a": 6.553, "c": 4.164}, "sites": [["Hf", "4g", 0.1665, 0.6665, 0], ["Au", "2b", 0, 0, 0.5], ["Ga", "4h", 0.3665, 0.8665, 0.5]], "relaxed_in": "r²SCAN", "starting_structure": "a calculated one from the Alexandria database"}, "values": {"filled_shells": {"Hf 5d": {"electrons_per_atom": 3.1, "centre_eV": -2.45, "lower_mark_eV": -6.8, "upper_mark_eV": -0.5}, "Au 5d": {"electrons_per_atom": 9.4, "centre_eV": -5.7, "lower_mark_eV": -6.8, "upper_mark_eV": -4.2}, "Ga 4s": {"electrons_per_atom": 1.1, "centre_eV": -7.67, "lower_mark_eV": -10.2, "upper_mark_eV": -3.2}, "Ga 4p": {"electrons_per_atom": 2.5, "centre_eV": -3.7, "lower_mark_eV": -7.8, "upper_mark_eV": -1.3}}, "states_at_the_fermi_level_per_eV_per_atom": 0.25, "mean_states_per_eV_per_atom_in_ranges_from_the_fermi_level": {"−1.5 to 0 eV": 0.43, "−0.3 to 0 eV": 0.31, "0 to 0.3 eV": 0.35, "0 to 1.5 eV": 0.48}, "shares_at_the_fermi_level_percent": {"Hf 5d": 67, "Ga 4p": 19, "Au 5d": 7, "Ga 4s": 3, "the rest": 5}, "states_at_the_fermi_level_per_eV_per_atom_of_its_element": {"Hf 5d": 0.41, "Au 5d": 0.09, "Ga 4s": 0.016, "Ga 4p": 0.11}}, "ground_state": {"method": "r²SCAN", "program": "our DFT code", "energy_above_hull_meV_per_atom": 13, "magnetic_order": "none"}, "notes_on_the_results": {"notes": ["Within 1.5 eV of the Fermi level the density of states, per eV and atom and averaged over about 0.1 eV, is highest (0.65) at the upper end of that range. Within 1.5 eV of the Fermi level it is lowest (0.25) at −0.05 eV."]}, "run_times": {"this_property": ["Our DFT code, r²SCAN single point with density of states (10 atoms, 324 k-points, 1,600-point k-mesh for the density of states): 22 s on 16 vCPUs (AMD EPYC)."]}}